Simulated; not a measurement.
{"formula": "Cu3MnS4", "space_group": "P-43m", "property": "band gap", "method": {"name": "HSE06, without phonons or spin–orbit coupling", "program": "dft", "known_error": "In our tests on 44 magnetic insulators of 3d metals, HSE06 missed the measured gap, mostly an edge of absorption, by 0.7 eV on average, and was usually too wide."}, "notes": ["Whether the gap is direct is judged in the zone of the magnetic cell, which is twice as large as the crystal's primitive cell and folds its bands.", "HSE06 can hold up moments and open a false gap in a compound that is really a metal, as many with one d electron or a mixed valence are.", "The remaining notes are on the crystal's structure and ground state.", "r²SCAN can choose the wrong magnetic order, or give one to a crystal that really has none."], "caution": "The crystal's structure or ground state is in some doubt; see the notes after the results.", "values": {"band_gap_eV": 0.81, "gap_type": "indirect, but nearly direct", "least_direct_gap_eV": 0.82}, "structure": {"cell": {"a": 5.402}, "sites": [["Cu", "3c", 0, 0.5, 0.5], ["Mn", "1b", 0.5, 0.5, 0.5], ["S", "4e", 0.2673, 0.2673, 0.2673]], "relaxed_in": "r²SCAN", "starting_structure": "a calculated one, made by putting other elements into a structure from the Materials Project or the Crystallography Open Database and relaxing it with the learned potential PET-OMat"}, "ground_state": {"method": "r²SCAN", "program": "dft", "energy_above_hull_meV_per_atom": 38, "band_gap_eV": 0.32, "magnetic_order": "antiferromagnetic"}, "notes_on_the_results": {"notes": ["The remaining notes are on the crystal's structure and ground state.", "Another structure of this formula, one built by analogy in space group I-42m, lies 23 meV per atom below the crystal."]}, "run_times": {"this_property": ["HSE06 single point with band energies (16 atoms, 32 k-points, bands at 3 k-points, spin-polarised): 2.4 min on 16 vCPUs (AMD EPYC).", "PBEsol+U single point, 4 runs (16 atoms, 8 k-points, spin-polarised): 6 to 15 s each on 4 vCPUs, summing to 37 s.", "PBEsol+U search for the lowest filling of the orbitals (16 atoms, 8 k-points, spin-polarised, light settings): 42 s on 4 vCPUs (AMD EPYC 7571).", "HSE06 single point with band energies (16 atoms, 32 k-points, bands at 3 k-points, spin-polarised): 4.3 min on 16 vCPUs (AMD EPYC).", "Together these used 1.9 vCPU-hours."]}}